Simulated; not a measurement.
{"formula": "TiNi3", "space_group": "P6_3/mmc", "property": "the elastic constants, and the bulk, shear and Young's moduli", "method": {"name": "small strains, starting from the crystal as relaxed in RPBE", "program": "our DFT code", "run_in": "RPBE", "as_run": ["Our DFT code strained the relaxed crystal, in RPBE."], "in_general": "The cell is strained slightly along each independent direction, its atoms are relaxed, and the elastic constants are read from the stresses, in the ground state's own method and magnetic order. The moduli are Hill's means for a dense polycrystal at 0 K. They say how a perfect crystal gives at first, and nothing of when it yields or breaks. Our DFT code, VASP or ABINIT gives the forces and stresses, and our own scripts fit the constants to them. Outside our DFT code they also relax the atoms, and they correct VASP's stress for its cutoff."}, "notes": ["Our DFT code strained the relaxed crystal, in RPBE."], "values": {"bulk_modulus_in_GPa": 177, "shear_modulus_in_GPa": 93, "Young's_modulus_in_GPa": 237}, "structure": {"cell": {"a": 5.153, "c": 8.405}, "sites": [["Ti", "2a", 0, 0, 0], ["Ti", "2c", "1/3", "2/3", 0.25], ["Ni", "6g", 0.5, 0, 0], ["Ni", "6h", 0.8283, 0.6566, 0.25]], "relaxed_in": "RPBE", "starting_structure": "a measured one from the Crystallography Open Database"}, "notes_on_the_results": {"notes": ["Elastic constants in GPa (atoms relaxed under strains of about 2%, x along a and y in the plane of a and b): C₁₁ = 312, C₁₂ = 120, C₁₃ = 99.1, C₃₃ = 336, C₄₄ = 79.5.", "A polycrystal, by Hill's mean: bulk modulus 177 GPa, shear modulus 92.8 GPa, Young's modulus 237 GPa, Poisson's ratio 0.28."]}, "run_times": {"this_calculation": ["Our DFT code, RPBE relaxation in a fixed cell for the elastic constants, 4 runs (16 atoms, 1,352 k-points, 3 steps): 67 s to 3.7 min each on 16 vCPUs, summing to 7.7 min."]}}